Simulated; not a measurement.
{"formula": "ScWB4", "space_group": "P6/mmm", "property": "optical response and colour of a metal", "method": {"name": "r²SCAN", "program": "dft", "known_error": "In our tests on 21 metals, its reflectance near 633 nm missed the measured one by 4 percentage points in the median, but by 19 to 28 in copper, TiN and AuAl₂, and in an earlier test by 38 in VN."}, "notes": ["The spectrum is that of independent particles, without local fields or spin–orbit coupling. The free electrons' damping isn't calculated, but taken as 0.1 eV. The transitions between bands are smeared by 0.1 eV, and their lifetimes, which would smooth peaks and dips, are left out.", "A reflectance is a flat surface's at normal incidence, and the colour is that of its mirror reflection in daylight. They and ε are means over polarisations. The film is free-standing and has that mean ε, and the sunlight is AM1.5G. The sphere is far smaller than the wavelength, and a value for a range is a mean over photon energy.", "The lowest plasmon is taken as the first energy at which ε₁ rises through zero with an ε₂ under 2, or under 5 if that zero is sharp. The strongest peak of energy loss can lie far higher. Over 8 eV ε₁ often grazes zero, so the plasmon can be many eV wide, and another zero could have counted. Its energy hasn't been tested against measurement."], "caution": "The crystal's structure or ground state is in some doubt; see the notes after the results.", "structure": {"cell": {"a": 3.064, "c": 6.77}, "sites": [["Sc", "1a", 0, 0, 0], ["W", "1b", 0, 0, 0.5], ["B", "4h", "1/3", "2/3", 0.2588]], "relaxed_in": "r²SCAN", "starting_structure": "a calculated one from the Open Quantum Materials Database"}, "values": {"unscreened_plasma_energy_of_free_electrons_eV": 6.13, "least_unscreened_plasma_energy_over_polarisations_eV": 5.4, "polarisation_of_plasmon_and_onset": "across c", "lowest_plasmon_eV": 22.5, "interband_onset_eV": null, "reflectance_percent": {"450 nm": 53, "550 nm": 54, "633 nm": 58, "650 nm": 59}, "permittivity_at_633_nm": {"ε1": -1.3, "ε2": 21}, "interband_ε2": {"0.5 eV": 32, "0.75 eV": 28, "1 eV": 23, "1.25 eV": 19, "1.5 eV": 19, "2 eV": 19, "3 eV": 14, "5 eV": 8.5}, "plasmonic_quality_−ε1/ε2_at_633_nm": 0.06, "colour_CIELAB": {"L*": 79, "a*": 1, "b*": 2, "C*": 2}, "sunlight_absorbed_by_an_opaque_piece_percent": 39, "daylight_through_a_10_nm_film_percent": 22, "width_of_hyperbolic_range_eV": 0.0, "absorption_of_a_small_sphere_in_water_um2_per_um3": {"400 to 700 nm": 15, "700 to 1350 nm": 5.4}, "mean_interband_ε2_from_800_to_2500_nm": 23}, "ground_state": {"method": "r²SCAN", "program": "dft", "energy_above_hull_meV_per_atom": 98, "magnetic_order": "none"}, "notes_on_the_results": {"notes": ["The free electrons' plasma energy is 6.13 eV (6.5 across c and 5.4 along c). The plasmon is given for light polarised across c, where the crystal conducts best. That polarisation's ε₁ first rises through zero at 3.58 eV, but with an ε₂ of 9.7 that is too damped to count as a plasmon. The lowest zero that is sharp, or has little loss, is the plasmon at 22.50 eV.", "Up to 8 eV, the mean ε₂ of the transitions between bands has a local peak of 24 at 1.8 eV. For light polarised across c, the ε₂ of the transitions between bands is already over 1 at 0.3 eV, the lowest energy that is looked at, so no onset is given. A clear window, in which it stays under 1 just above the plasmon, is looked for only where the plasmon lies under 5 eV.", "At 633 nm, by axis, ε is −6.2 + 18i across c and 8.6 + 25i along c. Depending on the polarisation, it reflects 60% across c and 54% along c, a contrast of 6 points.", "The absorption of a small sphere of it in water has no strong, clear peak between 0.5 and 5 eV, but rises to 52 μm² per μm³ by 5 eV. The sphere's plasmon needs ε₁ near −3.5 and a small ε₂.", "From 1.02 eV to 2.43 eV, ε₁ is negative for one polarisation and positive for another, and that is the widest of several such stretches. But to count as hyperbolic it has to be larger in size than ε₂ in both, and no such range is 0.05 eV wide. Within that stretch it comes nearest at 1.40 eV, where ε is −10 + 19i across c and 10 + 20i along c.", "The remaining notes are on the crystal's structure and ground state.", "Another structure of this formula, one from OQMD in space group Immm, lies 40 meV per atom below the crystal."]}, "run_times": {"this_property": ["r²SCAN single point with independent-particle optics (6 atoms, 1,372 k-points, 50 bands, k·p interpolation between the k-points): 21 s on 4 vCPUs (AMD EPYC)."]}}